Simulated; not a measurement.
{"formula": "PtH2Cl6", "space_group": "C2/c", "property": "spin–orbit splittings at the band edges", "method": {"name": "r²SCAN with spin–orbit coupling", "program": "dft", "known_error": "In our tests on 11 semiconductors with no atom heavier than tellurium, r²SCAN's split-off energies were typically 5% under the measured ones (in Carrier and Wei, arXiv:cond-mat/0403409), while its gaps are usually too narrow, and its spin splittings have had only one test against measurement (Sakano et al., arXiv:1205.3005)."}, "notes": ["The bands, and so the gap, were made self-consistent with spin–orbit coupling, with no atom moved.", "The crystal has an inversion, which with time reversal keeps every level twofold, so no band's spins are split.", "Coordinates of k are in the reciprocal axes of the conventional cell.", "The remaining notes are on the crystal's structure and ground state.", "In our tests on compounds of Rh, Ir, Pd, Pt or Au with oxygen or a halogen, the gap in r²SCAN+rVV10 was typically 30 to 50% narrower than HSE06's, which may itself be too wide."], "caution": "The crystal's structure or ground state is in some doubt; see the notes after the results.", "values": {"r²SCAN_gap_without_the_coupling_eV": 1.84, "r²SCAN_gap_with_the_coupling_eV": 1.81, "valence_top_at": "zone-boundary point k = (0.5, 0.5, 0)", "conduction_bottom_at": "near k = (0.33, 0, −0.04)", "valence_spin_splitting_meV": 0, "valence_spin_splitting_coefficient_α_eV_Å": 0, "conduction_spin_splitting_meV": 0, "conduction_spin_splitting_coefficient_α_eV_Å": 0}, "structure": {"cell": {"a": 13.179, "b": 10.684, "c": 6.014, "beta": 112.8}, "sites": [["Pt", "4e", 0, 0.0809, 0.25], ["H", "8f", 0.1235, 0.4801, 0.8358], ["Cl", "8f", 0.1075, 0.0782, 1.0195], ["Cl", "8f", 0.1123, 0.2304, 0.4933], ["Cl", "8f", 0.1368, 0.4098, 1.0215]], "relaxed_in": "r²SCAN+rVV10", "starting_structure": "a calculated one from the Alexandria database"}, "ground_state": {"method": "r²SCAN+rVV10", "program": "dft", "energy_above_hull_meV_per_atom": 14, "magnetic_order": "none"}, "notes_on_the_results": {"notes": ["Without the coupling, the valence edge at the zone-boundary point k = (0.5, 0.5, 0) has three levels within 147 meV. With it, the second pair of levels there lies 117 meV lower than the first, and the third 247 meV lower. The closest fit to one threefold level has a split-off energy of 159 meV. That doesn't count as a value, since without the coupling another level lies only 81 meV beyond them, and may be among those pairs.", "Without the coupling, the conduction edge isn't a threefold level that lies clear of the other bands, so it gets no split-off energy.", "The remaining notes are on the crystal's structure and ground state.", "The crystal's relaxation moved far from the starting structure."]}, "run_times": {"this_property": ["r²SCAN single point (18 atoms, 30 k-points): 15 s on 4 vCPUs (Intel Xeon).", "r²SCAN single point (18 atoms, 96 k-points): 10 s on 16 vCPUs (Intel Xeon).", "r²SCAN single point with band energies, 2 runs (18 atoms, 30 k-points): 10 s (bands at 47 k-points) and 12 s (bands at 80 k-points) on 16 vCPUs (Intel Xeon).", "r²SCAN+SOC single point with band energies (18 atoms, 30 k-points, with a search for the band edges over many further k-points): 23 s on 16 vCPUs (Intel Xeon).", "Together these used 16 vCPU-minutes."]}}